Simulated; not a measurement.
{"formula": "Ag2CdZn3Ga2S8", "space_group": "P1", "property": "electric field gradients and quadrupole couplings", "method": {"name": "r²SCAN", "program": "dft", "known_error": "In our tests on 74 crystals, 83 quadrupole couplings of various elements lay typically 10% from the measured ones, and within 25% four times in five, though small ones can be far off."}, "notes": ["The gradients are for atoms at rest. Vzz is the tensor's principal value of largest size. A coupling is the size of eQVzz/h, for the isotope's tabulated quadrupole moment Q (Stone, IAEA, INDC(NDS)-0833, 2021). A site's number counts its element's sites in the structure's order.", "The remaining notes are on the crystal's structure and ground state.", "r²SCAN puts Cu's and Ag's filled d levels too high, so such a compound's gap is typically 0.6 to 1.1 eV too narrow, and can close."], "caution": "Some of these results are doubtful; see the notes after them.", "values": {"sites": {"Ag1": {"Vzz_1e21_V_per_m2": 2.78, "asymmetry": 0.56}, "Ag2": {"Vzz_1e21_V_per_m2": 1.42, "asymmetry": 0.72}, "Cd": {"Vzz_1e21_V_per_m2": -1.86, "asymmetry": 0.58}, "Zn1": {"Vzz_1e21_V_per_m2": -1.01, "asymmetry": 0.98, "isotope": "67Zn", "quadrupole_coupling_size_MHz": 2.98, "highest_NQR_line_MHz": 0.793}, "Zn2": {"Vzz_1e21_V_per_m2": -0.89, "asymmetry": 0.88, "isotope": "67Zn", "quadrupole_coupling_size_MHz": 2.64, "highest_NQR_line_MHz": 0.71}, "Zn3": {"Vzz_1e21_V_per_m2": 0.54, "asymmetry": 0.99, "isotope": "67Zn", "quadrupole_coupling_size_MHz": 1.59, "highest_NQR_line_MHz": 0.422}, "Ga1": {"Vzz_1e21_V_per_m2": -0.96, "asymmetry": 0.8, "Vzz_axis": "at 46° to its shortest bond (to S)", "isotope": "69Ga", "quadrupole_coupling_size_MHz": 3.96, "highest_NQR_line_MHz": 2.18}, "Ga2": {"Vzz_1e21_V_per_m2": 0.8, "asymmetry": 0.86, "Vzz_axis": "towards a neighbouring S", "isotope": "69Ga", "quadrupole_coupling_size_MHz": 3.31, "highest_NQR_line_MHz": 1.85}, "S1": {"Vzz_1e21_V_per_m2": -6.79, "asymmetry": 0.83, "isotope": "33S", "quadrupole_coupling_size_MHz": 11.4, "highest_NQR_line_MHz": 6.32}, "S2": {"Vzz_1e21_V_per_m2": 5.58, "asymmetry": 0.9, "isotope": "33S", "quadrupole_coupling_size_MHz": 9.37, "highest_NQR_line_MHz": 5.27}, "S3": {"Vzz_1e21_V_per_m2": 5.64, "asymmetry": 0.71, "isotope": "33S", "quadrupole_coupling_size_MHz": 9.46, "highest_NQR_line_MHz": 5.12}, "S4": {"Vzz_1e21_V_per_m2": -5.87, "asymmetry": 1.0, "isotope": "33S", "quadrupole_coupling_size_MHz": 9.86, "highest_NQR_line_MHz": 5.69}, "S5": {"Vzz_1e21_V_per_m2": 6.67, "asymmetry": 0.85, "isotope": "33S", "quadrupole_coupling_size_MHz": 11.2, "highest_NQR_line_MHz": 6.23}, "S6": {"Vzz_1e21_V_per_m2": 5.59, "asymmetry": 0.82, "isotope": "33S", "quadrupole_coupling_size_MHz": 9.38, "highest_NQR_line_MHz": 5.19}, "S7": {"Vzz_1e21_V_per_m2": 5.48, "asymmetry": 0.98, "isotope": "33S", "quadrupole_coupling_size_MHz": 9.19, "highest_NQR_line_MHz": 5.27}, "S8": {"Vzz_1e21_V_per_m2": 5.87, "asymmetry": 0.6, "isotope": "33S", "quadrupole_coupling_size_MHz": 9.85, "highest_NQR_line_MHz": 5.21}}}, "structure": {"cell": {"a": 6.422, "b": 6.682, "c": 7.917, "alpha": 90.14, "beta": 90.05, "gamma": 89.85}, "sites": [["Ag", "1a", 0, 0, 0], ["Ag", "1a", 0.488, 0.3205, 0.5145], ["Cd", "1a", 0.9904, 0.5001, 0.2603], ["Zn", "1a", 0.4888, 0.8415, 0.2555], ["Zn", "1a", 0.4868, 0.8332, 0.7582], ["Zn", "1a", 0.9889, 0.4997, 0.7579], ["Ga", "1a", 0.4897, 0.3446, 1.0029], ["Ga", "1a", 0.985, 0.988, 0.5136], ["S", "1a", 0.3423, 0.9649, 0.5085], ["S", "1a", 0.3533, 0.5069, 0.7746], ["S", "1a", 0.3851, 0.505, 0.2426], ["S", "1a", 0.3914, 0.0132, 0.0056], ["S", "1a", 0.844, 0.3526, 0.9932], ["S", "1a", 0.8522, 0.8549, 0.2726], ["S", "1a", 0.8528, 0.8232, 0.7412], ["S", "1a", 0.8839, 0.3141, 0.5239]], "relaxed_in": "r²SCAN", "starting_structure": "a calculated one from the Materials Project"}, "ground_state": {"method": "r²SCAN", "program": "dft", "energy_above_hull_meV_per_atom": 8, "magnetic_order": "none"}, "notes_on_the_results": {"notes": ["By Löwdin's projections, Ga1's p orbital along the axis of Vzz holds 0.58 electrons, and the two across it 0.56 each on average; Ga2's p orbital along the axis of Vzz holds 0.57 electrons, and the two across it 0.57 each on average. These counts move charge from anions to cations, so they compare only between sites with like neighbours, and to about 0.03 electron. So small an imbalance says little about the gradient.", "Where the asymmetry is near 1, Vzz's sign and axis say little."]}, "run_times": {"this_property": ["r²SCAN single point with electric field gradients (16 atoms, 108 k-points): 38 s on 16 vCPUs (AMD EPYC).", "r²SCAN single point (16 atoms, 108 k-points): 19 s on 16 vCPUs (AMD EPYC).", "Together these used 15 vCPU-minutes."]}}